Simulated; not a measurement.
{"formula": "NbV2Rh3", "space_group": "P4/mmm", "property": "Bader charges", "method": {"name": "r²SCAN, with Bader's analysis of the density", "program": "our DFT code", "known_error": "In our tests on over 100 crystals, our DFT code's and VASP's mean charges of an element differed by 0.01 e in the median, and by about 0.3 e at most, in perchlorates, where our DFT code's match a calculation with all the electrons."}, "notes": ["A Bader charge is not an oxidation state: in a salt it's usually smaller, and in an alloy it also counts how the atoms share the space.", "Our own script averages the atoms' charges, and gives any maximum of the density on a bond between two like atoms of a non-metal or metalloid to those atoms.", "Electrons between the atoms, as in an electride, count as an atom's unless the density has a maximum there.", "The remaining notes are on the crystal's structure and ground state.", "r²SCAN can give a metal moments that are too large, or that the real one lacks, and can choose the wrong order."], "values": {"mean_charges_e": {"Nb": 0.96, "V": 1.12, "Rh": -1.07}, "mean_basin_volumes_Å3": {"Nb": 13.9, "V": 9.7, "Rh": 17.5}}, "structure": {"cell": {"a": 2.795, "c": 10.97}, "sites": [["Nb", "1a", 0, 0, 0], ["V", "2g", 0, 0, 0.338], ["Rh", "1d", 0.5, 0.5, 0.5], ["Rh", "2h", 0.5, 0.5, 0.1853]], "relaxed_in": "r²SCAN", "starting_structure": "a calculated one from the Alexandria database"}, "ground_state": {"method": "r²SCAN", "program": "our DFT code", "energy_above_hull_meV_per_atom": 43, "magnetic_order": "antiferromagnetic"}, "run_times": {"this_property": ["Our DFT code, r²SCAN single point with Bader charges (12 atoms, 800 k-points, spin-polarised): 44 s on 16 vCPUs (AMD EPYC)."]}}